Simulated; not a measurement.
{"series": "Capture at the levels of v_Al–v_N in wurtzite AlN", "what_changes": "the charge", "about": "These values are gathered from the members' own records, and the series may have further members that aren't given here. A pair of members is compared in the methods that have both. The methods disagree on it if two put it in opposite orders, each by more than any stated margin, and it's otherwise too close to tell if one is within that margin. Signs are counted likewise. A percentage is null where the mean size is within the margin. Agreement between methods doesn't show that they're right.", "quantities": [{"quantity": "the level above the valence band, in eV", "methods_and_checks": ["DFT, in supercells of 120 to 224 sites, with the screened hybrid HSE06, r²SCAN with 1/ε∞ of exact exchange (DD-r²SCAN), the middle-range hybrid HISS and plain r²SCAN. Each has its own band edges and its own curves, along the line between the two charges' minima. A small v is a vacancy. HSE06's levels passed their lab check, missing 55 measured ones, mostly in Si, Ge and GaN, by 0.13 eV on average (10% of the gap), while HISS's and r²SCAN's failed it. HSE06's differences within a host missed by 0.14 eV, nearly their own mean size, its only three in oxides were about 0.4 eV too shallow, and no gate oxide or silicon nitride was checked."], "members": [{"member": "(+3/+2)", "note": "Its own record has further notes. It's outside the gap in r²SCAN.", "HSE06": 0.46, "DD-r²SCAN": 1.04, "HISS": 1.03, "r²SCAN": -0.19}, {"member": "(+2/+1)", "note": "Its own record has further notes.", "HSE06": 1.19, "DD-r²SCAN": 1.76, "HISS": 1.71, "r²SCAN": 0.67}, {"member": "(+1/0)", "note": "Its own record has further notes.", "HSE06": 1.72, "DD-r²SCAN": 2.29, "HISS": 2.23, "r²SCAN": 1.24}, {"member": "(0/-1)", "note": "Its own record has further notes.", "HSE06": 2.39, "DD-r²SCAN": 2.85, "HISS": 2.91, "r²SCAN": 1.72}, {"member": "(-1/-2)", "note": "Its own record has further notes.", "HSE06": 2.54, "DD-r²SCAN": 3.14, "HISS": 3.1, "r²SCAN": 2.03}], "agreement": {"margin": 0.03, "all methods": {"on_each_member's_sign": {"agree": 4}, "on_each_pair's_order": {"agree": 10, "disagree": 0}}, "DD-r²SCAN against HSE06": {"on_each_member's_sign": {"agree": 5, "disagree": 0}, "on_each_pair's_order": {"agree": 10, "disagree": 0}, "mean_difference": 0.556, "mean_absolute_difference_as_percent_of_the_mean_size": 33.5, "mean_absolute_difference_in_changes_between_members_as_percent_of_their_mean_size": 5.4}, "HISS against HSE06": {"on_each_member's_sign": {"agree": 5, "disagree": 0}, "on_each_pair's_order": {"agree": 10, "disagree": 0}, "mean_difference": 0.536, "mean_absolute_difference_as_percent_of_the_mean_size": 32.3, "mean_absolute_difference_in_changes_between_members_as_percent_of_their_mean_size": 3.0}, "r²SCAN against HSE06": {"on_each_member's_sign": {"agree": 4}, "on_each_pair's_order": {"agree": 10, "disagree": 0}, "mean_difference": -0.566, "mean_absolute_difference_as_percent_of_the_mean_size": 34.1, "mean_absolute_difference_in_changes_between_members_as_percent_of_their_mean_size": 9.7}}}, {"quantity": "the mean of the two charges' relaxation energies, in eV", "methods_and_checks": ["DFT, in supercells of 120 to 224 sites, with the screened hybrid HSE06, r²SCAN with 1/ε∞ of exact exchange (DD-r²SCAN), the middle-range hybrid HISS and plain r²SCAN. Each has its own band edges and its own curves, along the line between the two charges' minima. A small v is a vacancy. These missed their lab check: 20 in HSE06, mostly in GaN, were too large by 0.17 eV on average (53% of their mean), as an offset and not a factor, though changes within a host were good to 28%."], "members": [{"member": "(+3/+2)", "note": "Its own record has further notes. In HSE06, DD-r²SCAN and HISS v_Al–v_N(+2) changes its electronic state on the way to the conduction band, probably as its remaining hole hops to the carrier's atom.", "DD-r²SCAN": 0.77, "HISS": 0.83, "r²SCAN": 0.56}, {"member": "(+2/+1)", "note": "Its own record has further notes. In HSE06, DD-r²SCAN, HISS and r²SCAN v_Al–v_N(+1) changes its electronic state on the way to the conduction band, probably as its remaining hole hops to the carrier's atom.", "HSE06": 0.67, "DD-r²SCAN": 0.8, "r²SCAN": 0.52}, {"member": "(+1/0)", "note": "Its own record has further notes.", "HSE06": 0.75, "HISS": 0.9, "r²SCAN": 0.58}, {"member": "(0/-1)", "note": "Its own record has further notes.", "HSE06": 1.33, "DD-r²SCAN": 1.4, "HISS": 1.46, "r²SCAN": 1.17}, {"member": "(-1/-2)", "note": "Its own record has further notes.", "HSE06": 1.03, "DD-r²SCAN": 1.13, "HISS": 1.26, "r²SCAN": 0.88}]}, {"quantity": "the classical barrier to capturing an electron, in eV, where the level is in the gap and the curves give one under 2.5", "methods_and_checks": ["DFT, in supercells of 120 to 224 sites, with the screened hybrid HSE06, r²SCAN with 1/ε∞ of exact exchange (DD-r²SCAN), the middle-range hybrid HISS and plain r²SCAN. Each has its own band edges and its own curves, along the line between the two charges' minima. A small v is a vacancy. These missed their lab check: half of 16 in HSE06 were 0.12 to 2.3 eV where the measured activation energy is under 0.09, so a high one doesn't show that the real capture is slow."], "members": [{"member": "(+3/+2)", "note": "Its own record has further notes. HSE06's is over 2.5. In HSE06 v_Al–v_N(+2) changes its electronic state on the way to the conduction band, probably as its remaining hole hops to the carrier's atom."}, {"member": "(+2/+1)", "note": "Its own record has further notes. HSE06's is over 2.5. In HSE06 v_Al–v_N(+1) changes its electronic state on the way to the conduction band, probably as its remaining hole hops to the carrier's atom."}, {"member": "(+1/0)", "note": "Its own record has further notes. HSE06's is over 2.5."}, {"member": "(0/-1)", "note": "Its own record has further notes."}, {"member": "(-1/-2)", "note": "Its own record has further notes."}]}, {"quantity": "the classical barrier to capturing a hole, in eV, where the level is in the gap and the curves give one under 2.5", "methods_and_checks": ["DFT, in supercells of 120 to 224 sites, with the screened hybrid HSE06, r²SCAN with 1/ε∞ of exact exchange (DD-r²SCAN), the middle-range hybrid HISS and plain r²SCAN. Each has its own band edges and its own curves, along the line between the two charges' minima. A small v is a vacancy. These missed their lab check: half of 16 in HSE06 were 0.12 to 2.3 eV where the measured activation energy is under 0.09, so a high one doesn't show that the real capture is slow."], "members": [{"member": "(+3/+2)", "note": "Its own record has further notes.", "HSE06": 0.03, "DD-r²SCAN": 0.01, "HISS": 0.0}, {"member": "(+2/+1)", "note": "Its own record has further notes. HISS's rests on an extended curve. In HSE06 the carrier moves to other atoms on the way to the valence band, and the curves follow it.", "r²SCAN": 0.02}, {"member": "(+1/0)", "note": "Its own record has further notes. HSE06's, DD-r²SCAN's, HISS's and r²SCAN's rest on an extended curve."}, {"member": "(0/-1)", "note": "Its own record has further notes. HSE06's is not found, as the level stops moving."}, {"member": "(-1/-2)", "note": "Its own record has further notes. HSE06's, DD-r²SCAN's, HISS's and r²SCAN's rest on an extended curve."}]}]}